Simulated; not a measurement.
{"series": "Hf0.5Zr0.5O2 with 2 Y on cation sites, 2 X on cation sites and 2 anion vacancies, in a cell of 32 formula units, stress-free", "what_changes": "the element X", "about": "These values are gathered from the members' own records, and the series may have further members that aren't given here. A pair of members is compared in the methods that have both. The methods disagree on it if two put it in opposite orders, each by more than any stated margin, and it's otherwise too close to tell if one is within that margin. Signs are counted likewise. A percentage is null where the mean size is within the margin. Agreement between methods doesn't show that they're right.", "quantities": [{"quantity": "the monoclinic (P2₁/c) phase's energy over the polar phase's, in meV per formula unit", "methods_and_checks": ["DFT, from structures that the learned potential PET-MAD proposed. Each semilocal functional has its own relaxations, and any other method is a single point on those of r²SCAN+rVV10. The nearest checks against measurements follow, for r²SCAN+rVV10. The tetragonal phase's energy over the monoclinic's at 0 K, against the heats of that change in hot HfO2 and ZrO2: 28% too high on 2 values (mark 30%); the change is 98% off. This missed our marks. Whether the dopants with which one lab found a high remanent polarisation (Y, La, Sr, Ba, Nd, Sm and Er) favour polar over monoclinic HfO2, at 6.25%, more than those with a low one (Al, Ga, In, Mg, Co and Ni): 42 of 42 pairs go the right way. This met our marks. The order within either group wasn't tested. Which way HfO2's phases move with more Y, Sr, Ba, Mg or Ce, against experiment: 5 of 6 go the right way. This met our marks. The wrong one is Mg's."], "members": [{"member": "Gd", "r²SCAN": -28.9, "PBEsol": -28.7, "LDA": -15.1, "HSE06": -39.3}, {"member": "Ga", "PBEsol": -36.9, "HSE06": -47.8}, {"member": "Sc", "note": "The polar phase isn't kept in LDA. Its own record lists a doubt. The cell that is listed as the polar phase is strongly distorted, and lies 42% of the way to the tetragonal phase.", "r²SCAN": -36.8, "PBEsol": -35.0, "HSE06": -49.8}]}, {"quantity": "the tetragonal (P4₂/nmc) phase's energy over the polar phase's, in meV per formula unit", "methods_and_checks": ["DFT, from structures that the learned potential PET-MAD proposed. Each semilocal functional has its own relaxations, and any other method is a single point on those of r²SCAN+rVV10. The nearest checks against measurements follow, for r²SCAN+rVV10. The tetragonal phase's energy over the monoclinic's at 0 K, against the heats of that change in hot HfO2 and ZrO2: 28% too high on 2 values (mark 30%); the change is 98% off. This missed our marks. Whether the dopants with which one lab found a high remanent polarisation (Y, La, Sr, Ba, Nd, Sm and Er) favour polar over monoclinic HfO2, at 6.25%, more than those with a low one (Al, Ga, In, Mg, Co and Ni): 42 of 42 pairs go the right way. This met our marks. The order within either group wasn't tested. Which way HfO2's phases move with more Y, Sr, Ba, Mg or Ce, against experiment: 5 of 6 go the right way. This met our marks. The wrong one is Mg's."], "members": [{"member": "Gd", "note": "In r²SCAN+rVV10 the tetragonal cell is nearer to the cubic phase than to the tetragonal one. Its own record lists a doubt. The cell that is listed as tetragonal is so only on average. It has distorted with the cell's own period, and only 62% of the Hf and Zr that could have eight bonds keep them. An undistorted tetragonal phase would lie higher.", "r²SCAN": -19.4, "PBEsol": -25.3, "LDA": -41.6, "HSE06": -20.5}, {"member": "Ga", "r²SCAN": -20.0, "PBEsol": -22.8, "LDA": -38.0, "HSE06": -18.7}, {"member": "Sc", "note": "The polar phase isn't kept in LDA. Its own record lists a doubt. The cell that is listed as the polar phase is strongly distorted, and lies 42% of the way to the tetragonal phase.", "r²SCAN": 1.6, "PBEsol": -3.8, "HSE06": 0.8}]}, {"quantity": "the polar phase's gap, in eV", "methods_and_checks": ["DFT, from structures that the learned potential PET-MAD proposed. Each semilocal functional has its own relaxations, and any other method is a single point on those of r²SCAN+rVV10. The gap counts a defect's level. The nearest checks against measurements follow. The HSE06 gap, against a film of Hf0.5Zr0.5O2: 6% too high on 1 value (mark 10%). This met our marks."], "members": [{"member": "Gd", "r²SCAN+rVV10": 4.12, "r²SCAN": 4.16, "LDA": 3.69, "HSE06": 5.25}, {"member": "Ga", "r²SCAN+rVV10": 4.01, "r²SCAN": 4.07, "PBEsol": 3.56, "LDA": 3.55, "HSE06": 5.13}, {"member": "Sc", "note": "The polar phase isn't kept in LDA. Its own record lists a doubt. The cell that is listed as the polar phase is strongly distorted, and lies 42% of the way to the tetragonal phase.", "r²SCAN+rVV10": 4.3, "r²SCAN": 4.26, "PBEsol": 3.83, "HSE06": 5.46}]}, {"quantity": "the barrier to uniform reversal by the tetragonal structure, in meV per formula unit", "methods_and_checks": ["DFT, from structures that the learned potential PET-MAD proposed. Each semilocal functional has its own relaxations, and any other method is a single point on those of r²SCAN+rVV10. A barrier is its top over the starting state, so it leaves out the larger climb from any lower structure on the way. Barriers have no measured values. The nearest checks against measurements follow, for r²SCAN+rVV10. The steepest slope of a uniform reversal's energy against its polarisation, on the route where it's least, against the coercive fields along c of (111) HfO2 films with Ce, Y or Zr: 7.7 times as large on 5 values (mark 50%). This missed our marks. Films switch by nuclei and moving walls."], "members": [{"member": "Gd", "note": "No value, as the reversed state relaxed to a structure nearer to the tetragonal phase."}, {"member": "Ga", "note": "Its own record lists a doubt. In PBEsol, the reversed state of the route by the tetragonal structure relaxed to a structure nearer to the tetragonal phase. In LDA, the reversed state of the route by the tetragonal structure relaxed to a structure nearer to the tetragonal phase.", "r²SCAN+rVV10": 44.6, "r²SCAN": 44.0, "HSE06": 40.2}, {"member": "Sc", "note": "The polar phase isn't kept in LDA. Its own record lists a doubt. The cell that is listed as the polar phase is strongly distorted, and lies 42% of the way to the tetragonal phase. The free path reaches the same state as the route by the tetragonal structure over a lower top whose rows are also in step, so that band's barrier may be only an upper bound. The rest of the free path needn't be uniform, though.", "r²SCAN": 24.6, "PBEsol": 23.2, "HSE06": 23.1}]}, {"quantity": "the barrier to uniform reversal across the cation planes, in meV per formula unit", "methods_and_checks": ["DFT, from structures that the learned potential PET-MAD proposed. Each semilocal functional has its own relaxations, and any other method is a single point on those of r²SCAN+rVV10. A barrier is its top over the starting state, so it leaves out the larger climb from any lower structure on the way. Barriers have no measured values. The nearest checks against measurements follow, for r²SCAN+rVV10. The steepest slope of a uniform reversal's energy against its polarisation, on the route where it's least, against the coercive fields along c of (111) HfO2 films with Ce, Y or Zr: 7.7 times as large on 5 values (mark 50%). This missed our marks. Films switch by nuclei and moving walls."], "members": [{"member": "Gd", "note": "Its own record lists a doubt. In LDA, the reversed state of the route across the cation planes relaxed to a structure nearer to the tetragonal phase.", "r²SCAN+rVV10": 166.8, "r²SCAN": 175.0, "PBEsol": 163.9, "HSE06": 191.9}, {"member": "Ga", "r²SCAN+rVV10": 145.3, "r²SCAN": 156.0, "PBEsol": 143.3, "LDA": 141.6, "HSE06": 170.2}, {"member": "Sc", "note": "The polar phase isn't kept in LDA. Its own record lists a doubt. The cell that is listed as the polar phase is strongly distorted, and lies 42% of the way to the tetragonal phase.", "r²SCAN": 177.5, "PBEsol": 171.3, "HSE06": 190.9}]}, {"quantity": "the barrier on the lowest free path found, in meV per formula unit", "methods_and_checks": ["DFT, from structures that the learned potential PET-MAD proposed. Each semilocal functional has its own relaxations, and any other method is a single point on those of r²SCAN+rVV10. A barrier is its top over the starting state, so it leaves out the larger climb from any lower structure on the way. On a free path the rows of atoms needn't reverse in step, so its barrier depends on the cell's size. The main method is r²SCAN+rVV10. The other methods have only the saddle that is highest in the main one. Barriers have no measured values. The nearest checks against measurements follow, for r²SCAN+rVV10. The steepest slope of a uniform reversal's energy against its polarisation, on the route where it's least, against the coercive fields along c of (111) HfO2 films with Ce, Y or Zr: 7.7 times as large on 5 values (mark 50%). This missed our marks. Films switch by nuclei and moving walls."], "members": [{"member": "Gd", "note": "Not every route had a reversed state to search towards.", "r²SCAN+rVV10": 63.6, "r²SCAN": 66.5, "PBEsol": 62.5, "LDA": 63.6, "HSE06": 71.4}, {"member": "Ga", "note": "Its own record lists a doubt. In LDA no saddle was found near the free path's top, so it has no value there.", "r²SCAN+rVV10": 44.4, "r²SCAN": 40.1, "PBEsol": 42.0, "HSE06": 37.8}, {"member": "Sc", "note": "The polar phase isn't kept in LDA. Its rows are in step at its top. Its own record lists a doubt. The cell that is listed as the polar phase is strongly distorted, and lies 42% of the way to the tetragonal phase.", "r²SCAN": 18.3, "PBEsol": 17.3, "HSE06": 16.8}]}, {"quantity": "the polarisation that reverses by the tetragonal structure, in μC/cm²", "methods_and_checks": ["DFT, from structures that the learned potential PET-MAD proposed. Each semilocal functional has its own relaxations, and any other method is a single point on those of r²SCAN+rVV10. The nearest checks against measurements follow, for r²SCAN+rVV10. The polarisation by the tetragonal route, against spontaneous ones inferred from Y-doped HfO2 films: 12% off on 3 values (mark 20%). This met our marks. That polarisation, against √3 times the remanent one of (111) HfO2 films with Ce, Y or Zr: 2.1 times as large on 5 values (mark 20%); the changes are 46% off; 2 of 2 go the right way. This missed our marks. A remanent value counts only the part of a film that is polar and switches."], "members": [{"member": "Gd", "note": "No value, as the reversed state relaxed to a structure nearer to the tetragonal phase."}, {"member": "Ga", "note": "Its own record lists a doubt. In PBEsol, the reversed state of the route by the tetragonal structure relaxed to a structure nearer to the tetragonal phase. In LDA, the reversed state of the route by the tetragonal structure relaxed to a structure nearer to the tetragonal phase.", "r²SCAN+rVV10": 39.5, "r²SCAN": 38.9}, {"member": "Sc", "note": "The polar phase isn't kept in LDA. Its own record lists a doubt. The cell that is listed as the polar phase is strongly distorted, and lies 42% of the way to the tetragonal phase.", "r²SCAN": 36.6, "PBEsol": 36.9}]}, {"quantity": "the polarisation that reverses across the cation planes, in μC/cm²", "methods_and_checks": ["DFT, from structures that the learned potential PET-MAD proposed. Each semilocal functional has its own relaxations, and any other method is a single point on those of r²SCAN+rVV10. The nearest checks against measurements follow, for r²SCAN+rVV10. The polarisation by the tetragonal route, against spontaneous ones inferred from Y-doped HfO2 films: 12% off on 3 values (mark 20%). This met our marks. That polarisation, against √3 times the remanent one of (111) HfO2 films with Ce, Y or Zr: 2.1 times as large on 5 values (mark 20%); the changes are 46% off; 2 of 2 go the right way. This missed our marks. A remanent value counts only the part of a film that is polar and switches."], "members": [{"member": "Gd", "note": "Its own record lists a doubt. In LDA, the reversed state of the route across the cation planes relaxed to a structure nearer to the tetragonal phase.", "r²SCAN+rVV10": 69.9, "r²SCAN": 70.4, "PBEsol": 70.1}, {"member": "Ga", "r²SCAN+rVV10": 71.2, "r²SCAN": 72.1, "PBEsol": 70.8, "LDA": 72.4}, {"member": "Sc", "note": "The polar phase isn't kept in LDA. Its own record lists a doubt. The cell that is listed as the polar phase is strongly distorted, and lies 42% of the way to the tetragonal phase.", "r²SCAN": 76.2, "PBEsol": 77.1}]}]}